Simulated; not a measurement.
{"formula": "C24H30N2O6", "space_group": "P1", "property": "spin–orbit splittings at the band edges", "method": {"name": "r²SCAN with spin–orbit coupling", "program": "dft", "known_error": "In our tests on 11 semiconductors with no atom heavier than tellurium, r²SCAN's split-off energies were typically 5% under the measured ones (in Carrier and Wei, arXiv:cond-mat/0403409), while its gaps are usually too narrow, and its spin splittings have had only one test against measurement (Sakano et al., arXiv:1205.3005)."}, "notes": ["The bands, and so the gap, were made self-consistent with spin–orbit coupling, with no atom moved.", "Coordinates of k are in the reciprocal axes of the conventional cell.", "The remaining notes are on the crystal's structure and ground state.", "In a crystal of molecules, the gap in r²SCAN+rVV10 was typically 35 to 45% narrower than by G₀W₀ in our tests."], "caution": "The crystal's structure or ground state is in some doubt; see the notes after the results.", "structure": {"cell": {"a": 5.743, "b": 8.495, "c": 11.726, "alpha": 81.37, "beta": 81.15, "gamma": 76.84}, "sites": [["C", "1a", 0, 0, 0], ["C", "1a", 0.0543, 0.3146, 0.5109], ["C", "1a", -0.0223, 0.0428, 0.3272], ["C", "1a", 0.0801, 0.763, 0.155], ["C", "1a", 0.0732, 0.0929, 0.8992], ["C", "1a", 0.1509, 0.7589, 0.6784], ["C", "1a", 0.1643, 0.8739, 0.0533], ["C", "1a", 0.1885, 0.9059, 0.2874], ["C", "1a", 0.3357, 0.6057, 0.6497], ["C", "1a", 0.3126, 0.0584, 0.8478], ["C", "1a", 0.3456, 0.8596, 0.385], ["C", "1a", 0.4043, 0.845, 0.0043], ["C", "1a", 0.4162, 0.2563, 0.1153], ["C", "1a", 0.4853, 0.5345, 0.7492], ["C", "1a", 0.4798, 0.9352, 0.9017], ["C", "1a", 0.4996, 0.6421, 0.5354], ["C", "1a", 0.5911, 0.0911, 0.6786], ["C", "1a", 0.6667, 0.4847, 0.5032], ["C", "1a", 0.6852, 0.4555, 0.1838], ["C", "1a", 0.7095, 0.4214, 0.0689], ["C", "1a", 0.8112, 0.5634, 0.2107], ["C", "1a", 0.867, 0.4919, -0.0162], ["C", "1a", 0.9618, 0.6397, 0.1261], ["C", "1a", 0.9886, 0.6006, 0.0121], ["H", "1a", 0.0246, 0.7294, 0.7542], ["H", "1a", 0.0484, 0.8132, 0.6061], ["H", "1a", 0.1056, 0.6574, 0.9451], ["H", "1a", 0.1641, 0.3371, 0.4282], ["H", "1a", 0.0497, 0.1521, 0.3249], ["H", "1a", 0.1673, 0.2843, 0.5806], ["H", "1a", 0.2396, 0.5149, 0.6339], ["H", "1a", 0.2389, 0.8505, 0.6995], ["H", "1a", 0.2643, 0.639, 0.4117], ["H", "1a", 0.2972, 0.9593, 0.2128], ["H", "1a", 0.2772, 0.3515, 0.1532], ["H", "1a", 0.3704, 0.5022, 0.8283], ["H", "1a", 0.3343, 0.1877, 0.0671], ["H", "1a", 0.534, 0.7484, 0.0452], ["H", "1a", 0.5056, 0.1752, 0.1846], ["H", "1a", 0.5818, 0.6233, 0.7677], ["H", "1a", 0.6174, 0.424, 0.7303], ["H", "1a", 0.6044, 0.7302, 0.5461], ["H", "1a", 0.5876, 0.1637, 0.5942], ["H", "1a", 0.6125, 0.9629, 0.6675], ["H", "1a", 0.5681, 0.4015, 0.2521], ["H", "1a", 0.667, 0.9079, 0.8648], ["H", "1a", 0.7425, 0.1053, 0.7199], ["H", "1a", 0.7149, 0.978, 0.436], ["H", "1a", 0.7893, 0.5941, 0.2984], ["H", "1a", 0.8118, 0.024, 0.0362], ["H", "1a", 0.8862, 0.4633, 0.8954], ["H", "1a", 0.846, 0.0683, 0.265], ["H", "1a", 0.9587, 0.2187, 0.5084], ["H", "1a", 0.9451, 0.1902, 0.8577], ["O", "1a", 0.3657, 0.148, 0.7453], ["O", "1a", 0.4444, 0.9626, 0.41], ["O", "1a", 0.601, 0.3877, 0.4561], ["O", "1a", 0.5857, 0.3252, 0.032], ["O", "1a", 0.8855, 0.4653, 0.5345], ["O", "1a", 0.8728, 0.0004, 0.4408], ["N", "1a", 0.0986, 0.7717, 0.2614], ["N", "1a", 0.3609, 0.7086, 0.4397]], "relaxed_in": "r²SCAN+rVV10", "starting_structure": "a measured one from the Crystallography Open Database"}, "values": {"r²SCAN_gap_without_the_coupling_eV": 3.23, "r²SCAN_gap_with_the_coupling_eV": 3.23, "valence_top_at": "zone-boundary point k = (0.5, 0, 0)", "conduction_bottom_at": "zone-boundary point k = (0.5, 0, 0.5)", "valence_spin_splitting_meV": 0, "valence_spin_splitting_coefficient_α_eV_Å": "under 0.05", "conduction_spin_splitting_meV": 0, "conduction_spin_splitting_coefficient_α_eV_Å": "under 0.05"}, "ground_state": {"method": "r²SCAN+rVV10", "program": "dft", "energy_above_hull_meV_per_atom": 188, "magnetic_order": "none"}, "notes_on_the_results": {"notes": ["Without the coupling, neither edge is a threefold level that lies clear of the other bands, so no split-off energy is given.", "Spins at the valence edge: the band's two branches lie within 1 meV of each other. Near the zone-boundary point k = (0.5, 0, 0) they have no splitting that is linear in k, or one with a coefficient under 0.05 eV Å.", "Spins at the conduction edge: the band's two branches lie within 1 meV of each other. Near the zone-boundary point k = (0.5, 0, 0.5) they have no splitting that is linear in k, or one with a coefficient under 0.05 eV Å.", "The remaining notes are on the crystal's structure and ground state.", "The crystal's relaxation moved far from the starting structure.", "Its volume ends 7% smaller than in the measured structure from which it began. The calculation leaves out thermal and zero-point expansion."]}, "run_times": {"this_property": ["r²SCAN single point, 2 runs (62 atoms): 12 s (24 k-points) and 30 s (84 k-points) on 16 vCPUs (AMD EPYC).", "r²SCAN single point with band energies, 3 runs (62 atoms, 24 k-points): from 17 s (bands at 15 k-points) to 40 s (bands at 111 k-points) on 16 vCPUs (AMD EPYC), summing to 84 s.", "r²SCAN+SOC single point with band energies (62 atoms, 24 k-points, with a search for the band edges over many further k-points): 2.5 min on 16 vCPUs (AMD EPYC).", "Together these used 74 vCPU-minutes."]}}